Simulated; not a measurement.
{"formula": "Sr2MgRh3Zn4", "space_group": "P-4m2", "property": "electric field gradients and quadrupole couplings", "method": {"name": "r²SCAN", "program": "dft", "known_error": "In our tests on 74 crystals, 83 quadrupole couplings of various elements lay typically 10% from the measured ones, and within 25% four times in five, though small ones can be far off."}, "notes": ["The gradients are for atoms at rest. Vzz is the tensor's principal value of largest size. A coupling is the size of eQVzz/h, for the isotope's tabulated quadrupole moment Q (Stone, IAEA, INDC(NDS)-0833, 2021). A site's number counts its element's sites in the structure's order."], "caution": "Some of these results are doubtful; see the notes after them.", "structure": {"cell": {"a": 4.204, "c": 11.048}, "sites": [["Sr", "2g", 0, 0.5, 0.268], ["Mg", "1a", 0, 0, 0], ["Rh", "1b", 0.5, 0.5, 0], ["Rh", "2g", 0, 0.5, 0.628], ["Zn", "1c", 0.5, 0.5, 0.5], ["Zn", "1d", 0, 0, 0.5], ["Zn", "2g", 0, 0.5, 0.8556]], "relaxed_in": "r²SCAN", "starting_structure": "a calculated one from the Alexandria database"}, "values": {"sites": {"Sr": {"Vzz_1e21_V_per_m2": 2.75, "asymmetry": 0.18, "isotope": "87Sr", "quadrupole_coupling_size_MHz": 20.3, "highest_NQR_line_MHz": 3.37}, "Mg": {"Vzz_1e21_V_per_m2": 1.58, "asymmetry": 0.0, "isotope": "25Mg", "quadrupole_coupling_size_MHz": 7.58, "highest_NQR_line_MHz": 2.27}, "Rh1": {"Vzz_1e21_V_per_m2": -1.47, "asymmetry": 0.0}, "Rh2": {"Vzz_1e21_V_per_m2": -3.92, "asymmetry": 0.06}, "Zn1": {"Vzz_1e21_V_per_m2": 0.31, "asymmetry": 0.0, "Vzz_axis": "along c", "isotope": "67Zn", "quadrupole_coupling_size_MHz": 0.923, "highest_NQR_line_MHz": 0.277}, "Zn2": {"Vzz_1e21_V_per_m2": -0.17, "asymmetry": 0.0, "Vzz_axis": "along c", "isotope": "67Zn", "quadrupole_coupling_size_MHz": 0.516, "highest_NQR_line_MHz": 0.155}, "Zn3": {"Vzz_1e21_V_per_m2": 7.01, "asymmetry": 0.76, "Vzz_axis": "at right angles to c", "isotope": "67Zn", "quadrupole_coupling_size_MHz": 20.7, "highest_NQR_line_MHz": 5.69}}}, "ground_state": {"method": "r²SCAN", "program": "dft", "energy_above_hull_meV_per_atom": 81, "magnetic_order": "none"}, "notes_on_the_results": {"notes": ["At Sr, Mg, Rh1 and Rh2, a coarser mesh of k-points may change the gradient by up to a quarter, or by 0.04 × 10²¹ V/m² where it is small."]}, "run_times": {"this_property": ["r²SCAN single point with electric field gradients (10 atoms, 1,960 k-points): 52 s on 16 vCPUs (Intel Xeon).", "r²SCAN single point with electric field gradients (10 atoms, 968 k-points): 83 s on 4 vCPUs (Intel Xeon).", "Together these used 19 vCPU-minutes."]}}